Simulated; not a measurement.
{"formula": "HfCo2", "space_group": "Fd-3m", "property": "the formation energy and the cohesive energy", "method": {"name": "the RPA on formation and cohesion, starting from the crystal as relaxed in r²SCAN", "program": "VASP 6.6.1", "as_run": ["VASP calculated the energy by the RPA, with exact exchange, on r²SCAN's orbitals, for the structure that r²SCAN relaxed, and moved no atom."], "by_quantity": ["formation energy: RPA; from ferromagnetic hcp Co", "cohesive energy: RPA"], "in_general": "Exact exchange plus correlation in the random-phase approximation (RPA), on r²SCAN's orbitals, for the relaxed crystal, its elements and most free atoms, without vibrations. It takes metals and magnets. In our tests it missed 41 measured formation enthalpies by 0.05 eV per atom on average, and r²SCAN by 0.07. Twelve light insulators' cohesive energies were 0.1 to 0.4 eV per atom below the measurements in Goldzak et al. (2022). VASP gives the exchange and correlation energies. In a second check, our DFT code repeats them for the crystal and most elements, but no free atom. Our own scripts combine and extrapolate runs with several cutoffs, k-meshes, boxes and frozen cores.", "caveats": ["In our two tests on magnetic alloys the RPA was no surer than r²SCAN: both came within 0.02 eV per atom of CoPt's measured formation enthalpy, and bound FePt about 0.1 too strongly.", "The error is judged from the changes with the k-mesh and from tests against a second program. The cohesive energy's error also has an allowance for the free atoms, which is largest, and partly a guess, for an open d shell. Both errors leave out the RPA's own error.", "The RPA's orbitals, r²SCAN's and not PBEsol's, were chosen here partly because they matched measured energies and volumes slightly better, in tests that may have included this crystal."]}, "notes": ["VASP calculated the energy by the RPA, with exact exchange, on r²SCAN's orbitals, for the structure that r²SCAN relaxed, and moved no atom.", "In our two tests on magnetic alloys the RPA was no surer than r²SCAN: both came within 0.02 eV per atom of CoPt's measured formation enthalpy, and bound FePt about 0.1 too strongly.", "The energy of HfCo₂ is raised by an estimated 0.04 eV per atom, in step with its pure elements' when their magnetism is taken from PBEsol's orbitals, which give truer moments.", "Each code has its own such shift, which cancels in a formation energy as far as the atoms keep their elements' moments.", "The error is judged from the changes with the k-mesh and from tests against a second program. The cohesive energy's error also has an allowance for the free atoms, which is largest, and partly a guess, for an open d shell. Both errors leave out the RPA's own error. The calculations went as far as 64 k-points for HfCo₂."], "structure": {"origin_choice": 2, "cell": {"a": 6.89}, "sites": [["Hf", "8a", 0.125, 0.125, 0.125], ["Co", "16d", 0.5, 0.5, 0.5]], "relaxed_in": "r²SCAN", "starting_structure": "a measured one from the Crystallography Open Database"}, "values": {"formation_energy_by_the_RPA_in_eV_per_atom": "-0.26 (from ferromagnetic hcp Co)", "cohesive_energy_by_the_RPA_in_eV_per_atom": 5.19}, "notes_on_the_results": {"notes": ["Formation energy by the RPA: −0.26 ± 0.06 eV per atom, from hcp Hf (space group P6_3/mmc) and ferromagnetic hcp Co (space group P6_3/mmc), whose energies were found beforehand. r²SCAN makes the moments of metallic Co too large, so the magnetic part of its energy is the RPA's on PBEsol's orbitals, which in VASP raises the metal's energy by 0.09 eV for each Co atom. Solid Hf and Co are as r²SCAN+rVV10 relaxed them.", "r²SCAN itself gives a formation energy of −0.276 eV per atom, from ferromagnetic fcc Co (space group Fm-3m, lower in r²SCAN than its usual form).", "Cohesive energy by the RPA: 5.19 ± 0.42 eV per atom, from free atoms, without zero-point motion. For comparison, it gives 6.3 ± 0.3 for hcp Hf and 4.2 ± 0.6 for ferromagnetic hcp Co, in eV per atom.", "r²SCAN itself gives a cohesive energy of 5.55 eV per atom. All of these leave out spin–orbit coupling, which lowers a free atom of Hf, whose shell is open. That alone would make a measured cohesive energy lower.", "HfCo₂ was run with spin, in the magnetic order that it was relaxed in, and r²SCAN's orbitals give it up to 1.4 μB on an atom."], "on_the_method": {"uncertainty_of_the_calculation": {"formation energy": "0.06 eV per atom", "cohesive energy": "0.42 eV per atom"}}}, "run_times": {"this_calculation": ["Choice of k-meshes: 1 s on 4 vCPUs (AMD EPYC).", "VASP, r²SCAN ground state, 2 runs (6 atoms, spin-polarised): 28 s (3×3×3 k-mesh) and 6.2 min (12×12×12 k-mesh) on 16 vCPUs (AMD EPYC).", "VASP, RPA@r²SCAN total energy with its ground state (6 atoms, 3×3×3 k-mesh, 460 eV cutoff, all bands, 307 eV response cutoff, spin-polarised): 56 min on 32 vCPUs (Intel Xeon).", "VASP, RPA@r²SCAN total energy at reduced cutoffs with its ground state (6 atoms, 3×3×3 k-mesh, 380 eV cutoff, bands to 220 eV, 150 eV response cutoff, spin-polarised): 7.1 min on 16 vCPUs (AMD EPYC).", "VASP, RPA@r²SCAN total energy at reduced cutoffs with its ground state, 2 runs (6 atoms, 380 eV cutoff, bands to 220 eV, 150 eV response cutoff, spin-polarised): 7.0 min (32 k-points) and 17 min (4×4×4 k-mesh) on 32 vCPUs.", "Together these used 46 vCPU-hours."]}}